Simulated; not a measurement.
{"step": "BCl2* → BCl* + Cl*", "face": "Mo(111)", "about": "Part of a network of reactions for the thermal atomic layer deposition of Mo on itself. The slab was cut from the crystal at rev-vdW-DF2's lattice (a = 3.149 Å), and is 9.7 Å thick, with its lowest 50% of atoms held. In rev-vdW-DF2 its surface energy is 8% above that of the lowest face that was tried, (110). In rev-vdW-DF2's tests of this slab with Cl, CO and an adatom, a finer k-mesh than the energies' moved an energy of adsorption by up to 0.03 eV (1.5%), a wider cell (where the site was the same) by 0.010 eV (0.6%), and more held layers by 0.06 eV (3.7%), where the percentages are of those energies' mean size.", "method": "Plane-wave PAW DFT in our DFT code. rev-vdW-DF2 made the structures and vibrations, from starts that learned potentials proposed, and r²SCAN+rVV10, optB88-vdW and RPBE are single points on those structures. optB88-vdW is close kin to rev-vdW-DF2, so their agreement shows little, and RPBE has no dispersion, so it binds large fragments too weakly. A star marks what is adsorbed. Each fragment is alone in its cell on a clean face, where a film that grows is crowded and rough. Energies are electronic, with no zero-point energy unless they say so. The slab is Mo84, with its lowest 42 atoms held, in a cell of 1.20 nm² by 25 Å, with a dipole correction. Its k-mesh is 2×2 shifted for structures and 3×3 shifted for energies, which are extrapolated from a Gaussian smearing of 0.2 eV. Each energy had a search for lower electronic states. rev-vdW-DF2's also tested for a magnet, and the other methods have spin only where it found one. Wavenumbers are with the slab held still, so by the reduced mass the stretch of a bond to one of its atoms is too low, by up to about half where that atom is much the lighter. Reactants and products are each at their lowest found, and apart, from runs that aren't among those timed here. Atoms count as bonded within 1.22 times the sum of their covalent radii plus 0.1 Å, and hollows of different stacking aren't told apart.", "search": "The learned potential PET-MAD began 18 scans and 40 guesses with the bonds half made, and refined the lowest, which it also tried at 24 other places. Another learned potential climbed from 32 copies of the lowest tops. DFT tried 3 of the lowest paths, and a lower one may exist. Moves between sites and conformers are taken to be faster than the step. One calculator jumped between all these structures, which is the likely cause of any warning on its trajectory's energy.", "known_errors": ["Against 15 barriers of small molecules on Ru, Rh, Ir and NiAl, derived from measurements (three are those of functionals that match molecular beams, one of them RPBE), the mean absolute error was 0.41 eV (46% of the mean size) in rev-vdW-DF2, 0.50 (55%) in r²SCAN+rVV10, 0.35 (39%) in optB88-vdW and 0.16 (18%) in RPBE. On average rev-vdW-DF2 put the 7 from the gas 0.56 eV (77%) too low, the 5 splittings on the surface 0.29 eV (31%) too low and the 3 recombinations 0.28 eV (22%) too high. In rev-vdW-DF2, 29 differences between them of over 0.2 eV (0.87 on average) were 58% off, and 86% had the right sign. So rev-vdW-DF2 missed our pass mark (0.2 eV and 25%, with differences under 50% off and 85% right in sign). RPBE met it. Trends between faces are barely tested. No measured case had a halogen, a precursor or a large ligand, or was on Mo or a silicide.", "A random 162 steps were searched again on PET-MAD alone, about three times as hard and from another seed. In rev-vdW-DF2 its top was over 0.1 eV lower (about 14% of a typical barrier) in 24, and that much higher in 11. Only 10 of the lower ones were converged saddles that lead to the products, and those were at most 0.5 eV lower.", "As a test of the program alone, VASP made r²SCAN+rVV10 single points on the same structures for 1099 steps of smaller fragments without spin. Its barriers differed from our DFT code's by a mean 0.004 eV (0.6% of their mean size), and by at most 0.03."], "outcome": "The top is a saddle that was converged on DFT's forces, with a negative curvature along its mode. DFT relaxations from its two sides gave the structures before and after it. Those could stop at 0.05 eV/Å, so either may be a shelf and no true minimum.", "top_above_the_reactants_eV": {"rev-vdW-DF2": 0.08, "r²SCAN+rVV10": 0.1, "optB88-vdW": 0.09, "RPBE": 0.13, "range": "0.05 eV, of values near zero (0.02 eV without RPBE)"}, "reaction_energy_eV": {"rev-vdW-DF2": -1.36, "r²SCAN+rVV10": -1.56, "optB88-vdW": -1.28, "RPBE": -1.26, "range": "0.30 eV, 22% of their mean size (0.28 eV without RPBE)", "signs": "agree"}, "rates": {"about": "By transition-state theory, at kT/h over the highest in free energy of the top and the two sides, with no tunnelling, diffusion or count of equivalent paths. Where two fragments meet, a constant is per site, and is to be multiplied by both coverages. The adsorbate's atoms vibrate harmonically on a rigid slab, with imaginary modes and those under 50 cm⁻¹ raised to that, which understates the entropy of what is loosely bound.", "°C": [200, 300, 400], "forward": {"rev-vdW-DF2_zero_point_change_to_the_top_eV": -0.02, "rev-vdW-DF2_prefactor_over_the_top_at_300_°C_per_s": "4.1e+12", "log10_rate_constant_per_s": {"rev-vdW-DF2": [12.0, 12.1, 12.2], "r²SCAN+rVV10": [11.8, 11.9, 12.1], "optB88-vdW": [11.9, 12.0, 12.1], "RPBE": [11.4, 11.6, 11.8], "range": [0.6, 0.5, 0.4], "range_without_RPBE": [0.2, 0.2, 0.1]}}, "backward": {"rev-vdW-DF2_zero_point_change_to_the_top_eV": 0.0, "rev-vdW-DF2_prefactor_over_the_top_at_300_°C_per_s": "2.3e+12", "log10_rate_constant_per_s": {"rev-vdW-DF2": [-3.0, -0.3, 1.6], "r²SCAN+rVV10": [-5.2, -2.1, 0.0], "optB88-vdW": [-2.2, 0.3, 2.1], "RPBE": [-2.5, 0.1, 2.0], "range": [3.0, 2.4, 2.1], "range_without_RPBE": [3.0, 2.4, 2.1]}}}, "in_rev-vdW-DF2": {"apart": {"BCl2*": "Cl to 1 Mo (×2); B to 3 Mo", "BCl*": "B to 4 Mo; Cl to 1 Mo", "Cl*": "Cl to 3 Mo"}, "along_the_path": {"before": {"eV_against_the_top_on_the_structures_mesh": -0.06, "parting_Cl1–B2_Å": 1.91, "bonded": "Cl to 1 Mo (×2); B to 3 Mo"}, "top": {"eV_against_the_top_on_the_structures_mesh": 0.0, "parting_Cl1–B2_Å": 2.21, "bonded": "Cl to 1 Mo (×2); B to 3 Mo"}, "after": {"eV_against_the_top_on_the_structures_mesh": -1.12, "parting_Cl1–B2_Å": 4.81, "bonded": "Cl to 1 Mo (×2); B to 4 Mo"}}, "at_the_top": {"bonds_to_the_slab_Å": {"Cl1–Mo(s)": [2.49], "B2–Mo(s)": [2.18, 2.41, 2.57], "Cl3–Mo(s)": [2.57]}, "own_bonds_Å": {"Cl1–B2": 2.21, "B2–Cl3": 1.84}, "bader_charge_e": -0.99, "bader_charges_e": {"Cl1": -0.56, "B2": 0.26, "Cl3": -0.69}, "work_function_eV": {"clean": 4.27, "with_it": 4.48}, "d_band_centre_of_the_bonded_atoms_when_clean_eV": -0.12, "largest_move_of_a_slab_atom_Å": 0.14, "wavenumbers_cm-1": "221i 58 76 112 160 210 251 331 707", "structure_Å": "Cl1 0.00 0.00 2.19; B2 -0.68 1.88 1.25; Cl3 -2.03 2.47 2.36; Mo(s) 0.35 -1.29 0.09; Mo(s) -0.50 1.11 -0.77; Mo(s) -2.97 1.63 0.13; Mo(s) 1.09 3.01 0.06"}}, "run_times": ["a search for a fragment's poses with the learned potential PET-MAD (87 atoms): 357 s on 16 vCPUs (AMD EPYC).", "a search for a step's saddles with the learned potential PET-MAD (87 atoms): 659 s on 16 vCPUs (AMD EPYC).", "rev-vdW-DF2 search for a saddle and its ends in our DFT code, with the learned potential PET-MAD choosing the steps, 2 runs (87 atoms): 595 to 668 s each on 16 vCPUs (AMD EPYC).", "rev-vdW-DF2 relaxation of a slab in our DFT code (84 atoms): 71 s on 16 vCPUs (Intel Xeon).", "rev-vdW-DF2 single point on a slab in our DFT code, with a search for lower electronic states, 3 runs (84 to 87 atoms): 55 to 929 s each on 16 vCPUs (AMD EPYC, Intel Xeon).", "r²SCAN+rVV10 single point on a slab in our DFT code, with a search for lower electronic states, 2 runs (84 to 87 atoms): 183 to 408 s each on 16 vCPUs (AMD EPYC, Intel Xeon).", "optB88-vdW single point on a slab in our DFT code, with a search for lower electronic states, 2 runs (84 to 87 atoms): 81 to 117 s each on 16 vCPUs (AMD EPYC, Intel Xeon).", "RPBE single point on a slab in our DFT code, with a search for lower electronic states, 2 runs (84 to 87 atoms): 141 to 168 s each on 16 vCPUs (Intel Xeon).", "searches for saddles and their ends with a learned potential, and not DFT (87 atoms): 30 s on one shared H100.", "rev-vdW-DF2 force constants of an adsorbate by finite differences in our DFT code (87 atoms): 534 s on 16 vCPUs (AMD EPYC)."]}